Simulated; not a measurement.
{"formula": "K2LiAlF6", "space_group": "R-3m", "property": "Bader charges", "method": {"name": "r²SCAN, with Bader's analysis of the density", "program": "our DFT code", "known_error": "In our tests on over 100 crystals, our DFT code's and VASP's mean charges of an element differed by 0.01 e in the median, and by about 0.3 e at most, in perchlorates, where our DFT code's match a calculation with all the electrons."}, "notes": ["A Bader charge is not an oxidation state: in a salt it's usually smaller, and in an alloy it also counts how the atoms share the space.", "Our own script averages the atoms' charges, and gives any maximum of the density on a bond between two like atoms of a non-metal or metalloid to those atoms.", "The remaining notes are on the crystal's structure and ground state.", "The gap of a halide in r²SCAN is typically 25 to 35% too narrow, by our tests."], "values": {"mean_charges_e": {"K": 0.9, "Li": 0.92, "Al": 2.63, "F": -0.89}, "mean_basin_volumes_Å3": {"K": 17.4, "Li": 2.9, "Al": 3.0, "F": 13.8}}, "structure": {"cell": {"a": 5.588, "c": 27.417}, "sites": [["K", "6c", 0, 0, 0.1276], ["K", "6c", 0, 0, 0.2814], ["Li", "6c", 0, 0, 0.4033], ["Al", "3a", 0, 0, 0], ["Al", "3b", 0, 0, 0.5], ["F", "18h", 0.1493, 0.8507, 0.4606], ["F", "18h", 0.1542, 0.8458, 0.0379]], "relaxed_in": "r²SCAN", "starting_structure": "a measured one from the Crystallography Open Database"}, "ground_state": {"method": "r²SCAN", "program": "our DFT code", "energy_above_hull_meV_per_atom": 5, "magnetic_order": "none"}, "notes_on_the_results": {"notes": ["The remaining notes are on the crystal's structure and ground state.", "The crystal lies 5 meV per atom above another structure of this formula, a measured one (COD 6000427) in space group Fm-3m."]}, "run_times": {"this_property": ["Our DFT code, r²SCAN single point with Bader charges (20 atoms, 196 k-points): 19 s on 4 vCPUs (AMD EPYC)."]}}